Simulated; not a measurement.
{"formula": "CuTa2O6", "space_group": "P4_2/mnm", "property": "Raman spectrum", "method": {"name": "harmonic modes at Γ, from force constants by displacements in r²SCAN", "program": "The DFT code, with our own scripts for the modes and their symmetries", "known_error": "In our tests on 11 magnets with a gap, ten of them with a U, half of 62 measured Raman lines were met within 1.2%, and nine in ten within 3.8%; none of those crystals had an imaginary mode at Γ."}, "notes": ["Only a few kinds of bond are examined in naming a mode's motion, so it may also stretch others.", "The magnetic order has less symmetry than the atoms, and the modes are averaged over its domains, so any splitting that it causes is left out.", "Scattering by magnons is left out.", "A negative frequency is an imaginary one.", "The values leave out spin–orbit coupling.", "The remaining notes are on the crystal's structure and ground state.", "A real form can lie above another if it is made at high pressure or temperature. DFT can also misrank two forms, as r²SCAN puts rutile above anatase, and hcp Co above bcc.", "r²SCAN can choose the wrong magnetic order, or give one to a crystal that really has none."], "caution": "Some of these results are doubtful; see the notes after them.", "structure": {"cell": {"a": 4.696, "c": 9.267}, "sites": [["Cu", "2a", 0, 0, 0], ["Ta", "4e", 0, 0, 0.3316], ["O", "4f", 0.3054, 0.3054, 0], ["O", "8j", 0.2952, 0.2952, 0.3212]], "relaxed_in": "r²SCAN", "starting_structure": "a calculated one from the Materials Project"}, "values": {"lines_allowed_by_symmetry": 16, "strongest_line_cm-1": null, "strongest_line_percent_of_area": null, "strongest_line_efficiency_1e-9_per_cm_per_sr": null, "total_efficiency_1e-9_per_cm_per_sr": null, "lines": [{"frequency_cm-1": -235, "symmetry": "Eg", "kinetic_energy_and_motion": "O 99%; stretches Cu–O"}, {"frequency_cm-1": 34, "symmetry": "Eg", "kinetic_energy_and_motion": "Ta 99%"}, {"frequency_cm-1": 126, "symmetry": "B1g", "kinetic_energy_and_motion": "O 100%"}, {"frequency_cm-1": 200, "symmetry": "B2g", "kinetic_energy_and_motion": "Ta 86%"}, {"frequency_cm-1": 201, "symmetry": "Eg", "kinetic_energy_and_motion": "Ta 100%"}, {"frequency_cm-1": 227, "symmetry": "A1g", "kinetic_energy_and_motion": "Ta 98%"}, {"frequency_cm-1": 294, "symmetry": "Eg", "kinetic_energy_and_motion": "O 100%"}, {"frequency_cm-1": 332, "symmetry": "B1g", "kinetic_energy_and_motion": "O 100%"}, {"frequency_cm-1": 439, "symmetry": "Eg", "kinetic_energy_and_motion": "O 100%; stretches Ta–O"}, {"frequency_cm-1": 461, "symmetry": "A1g", "kinetic_energy_and_motion": "O 98%; stretches Cu–O"}, {"frequency_cm-1": 510, "symmetry": "B2g", "kinetic_energy_and_motion": "O 94%; stretches Cu–O"}, {"frequency_cm-1": 564, "symmetry": "Eg", "kinetic_energy_and_motion": "O 100%; stretches Ta–O"}, {"frequency_cm-1": 641, "symmetry": "B2g", "kinetic_energy_and_motion": "O 94%; stretches Ta–O and Cu–O"}, {"frequency_cm-1": 642, "symmetry": "A1g", "kinetic_energy_and_motion": "O 100%; stretches Ta–O and Cu–O"}, {"frequency_cm-1": 665, "symmetry": "A1g", "kinetic_energy_and_motion": "O 100%; stretches Ta–O"}, {"frequency_cm-1": 911, "symmetry": "B2g", "kinetic_energy_and_motion": "O 98%; stretches Ta–O"}], "optical_modes_by_where_symmetry_allows_them": {"Raman": "4A1g + 2B1g + 4B2g + 6Eg", "infrared": "4A2u + 8Eu", "neither Raman nor infrared": "A1u + 2A2g + 5B1u + B2u"}}, "ground_state": {"method": "r²SCAN", "program": "dft", "energy_above_hull_meV_per_atom": 43, "magnetic_order": "antiferromagnetic"}, "notes_on_the_results": {"notes": ["The lines' areas aren't calculated. The DFT code gives a magnet's only in a GGA, and in PBEsol without a U this one has no gap, or almost none.", "An imaginary frequency means that in r²SCAN the crystal would distort along that vibration. Moving the atoms along the vibration at 235i cm⁻¹ would lower the space group to P2_1/c or C2/m, or further, depending on how its components are combined.", "Its harmonic spectrum, by frozen waves, has a mode of 256i cm⁻¹ at A, so the crystal may distort at 0 K, and all of this is for the undistorted structure.", "The remaining notes are on the crystal's structure and ground state.", "Another structure of this formula, one from OQMD in space group Pmmm, lies 41 meV per atom below the crystal.", "Without a U, the gap in r²SCAN of a compound with moments on an open d shell can be several times too narrow."]}, "run_times": {"this_property": ["r²SCAN finite-difference Γ-point phonons with their ground state (36 atoms, 90 k-points, spin-polarised): 96 min on 16 vCPUs (AMD EPYC).", "PBEsol single point (36 atoms, 24 k-points, spin-polarised): 30 s on 4 vCPUs (AMD EPYC).", "Together these used 26 vCPU-hours."]}}